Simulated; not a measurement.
{"formula": "ZnN4H8Te", "space_group": "P2_1", "property": "surface energy and band edges", "of": {"face": "(1 1 0)", "terminations": ["H (out of ZnH2), with 2 H at 0.37 Å and N at 0.64 Å beneath it as cut", "N, with 4 H at 0.31 Å, ZnH (out of ZnH2) at 0.45 Å and N at 0.71 Å beneath it as cut"]}, "method": {"name": "r²SCAN+rVV10 on a slab", "program": "dft"}, "notes": ["The cut isn't flat, but goes round some atoms.", "The cut breaks 2.1 Zn–Te (2.58 to 2.61 Å) bonds per nm², besides 2.1 H···N (1.92 to 1.97 Å) hydrogen bonds, for the two new faces together.", "The slab's two sides differ, so its energy and stress are their means, and any pair of numbers is in the order of the terminations.", "The slab is bare and stoichiometric. A learned potential (PET-OMat) chose its cut.", "The values leave out spin–orbit coupling.", "The remaining notes are on the crystal's structure and ground state.", "The gap in r²SCAN+rVV10 is typically 20 to 30% too narrow, by our tests."], "caution": "Some of these results are doubtful; see the notes after them.", "structure": {"cell": {"a": 7.144, "b": 11.327, "c": 7.298, "beta": 101.58}, "sites": [["Zn", "2a", 0.063, 0, 0.1004], ["Zn", "2a", 0.4079, 0.4274, 0.6722], ["N", "2a", 0.1104, 0.5709, 0.4259], ["N", "2a", 0.1547, 0.1731, 0.075], ["N", "2a", 0.1618, 0.9413, 0.8679], ["N", "2a", 0.1688, 0.815, 0.8536], ["N", "2a", 0.2438, 0.2834, 0.5627], ["N", "2a", 0.2878, 0.1816, 0.6839], ["N", "2a", 0.3134, 0.5519, 0.4639], ["N", "2a", 0.3301, 0.211, 0.1972], ["H", "2a", 0.0481, 0.2274, 0.1036], ["H", "2a", 0.0691, 0.9731, 0.7516], ["H", "2a", 0.0694, 0.5701, 0.5521], ["H", "2a", 0.0853, 0.6541, 0.3714], ["H", "2a", 0.1022, 0.3022, 0.5527], ["H", "2a", 0.1652, 0.1873, 0.9382], ["H", "2a", 0.268, 0.2628, 0.431], ["H", "2a", 0.2369, 0.7935, 0.7478], ["H", "2a", 0.2503, 0.7845, 0.9755], ["H", "2a", 0.2774, 0.1073, 0.6023], ["H", "2a", 0.294, 0.9767, 0.8685], ["H", "2a", 0.3474, 0.5243, 0.3408], ["H", "2a", 0.3677, 0.2902, 0.146], ["H", "2a", 0.3835, 0.6304, 0.4963], ["H", "2a", 0.4281, 0.1883, 0.7482], ["H", "2a", 0.433, 0.1518, 0.1796], ["Te", "2a", 0.2525, 0.8809, 0.3772], ["Te", "2a", 0.3103, 0.5063, 0.9701]], "relaxed_in": "r²SCAN+rVV10", "starting_structure": "a measured one from the Crystallography Open Database", "slab": {"atoms": 168, "thickness_A": 17.9, "surface_cell": {"a": 7.3, "b": 13.39, "gamma": 83.9}}}, "values": {"mean_surface_energy_J_per_m2": null, "ionisation_energy_eV": null, "electron_affinity_eV": null}, "ground_state": {"method": "r²SCAN+rVV10", "program": "dft", "energy_above_hull_meV_per_atom": 157, "magnetic_order": "none"}, "notes_on_the_results": {"notes": ["As cut, the slab has an electric field inside, from a polar cut or from charge that passes between its sides, and it wasn't relaxed. Another termination of this face needn't have one. Such a field tilts a slab's levels, and makes its energy depend on its thickness. So its figures are unreliable, and none is given as a value.", "The remaining notes are on the crystal's structure and ground state.", "Learned potentials relaxed some other structures of this formula and put them higher, and DFT didn't calculate them, so one may still be lower."], "on_the_method": {"known_error": "None applies, since it gives no value."}}, "run_times": {"this_property": ["The learned potential PET-OMat, first guess at the structure, which DFT may not use (56 atoms): 17 s on 4 vCPUs (Intel Xeon).", "The learned potential PET-OMat, screening and relaxations of candidate slabs, 6 runs: from 6.9 min (at most 128 atoms, 1 face) to 23 min (at most 200 atoms, 6 faces) on 16 vCPUs, summing to 71 min.", "r²SCAN+rVV10 single point, 21 runs: from 7 s (56 atoms, 3×3×3 k-mesh) to 6.9 min (112 atoms, 64 k-points, cell with vacuum) on 16 vCPUs, summing to 32 min.", "r²SCAN+rVV10 relaxation in a fixed cell, 5 runs (6 k-points, cell with vacuum): from 65 s (112 atoms, 12 steps) to 7.1 min (112 atoms, 32 steps) on 16 vCPUs, summing to 18 min.", "r²SCAN+rVV10 single point with band energies, 4 runs: from 10 s (56 atoms, 12 k-points, bands at 1 k-point) to 4.1 min (168 atoms, 12 k-points, bands at 17 k-points, cell with vacuum) on 16 vCPUs (Intel Xeon), summing to 8.2 min.", "HSE06 single point with band energies (56 atoms, 8 k-points, bands at 1 k-point): 47 s on 16 vCPUs (Intel Xeon).", "HSE06 single point (112 atoms, 4 k-points, cell with vacuum): 1.9 min on 16 vCPUs (AMD EPYC).", "Together these used 35 vCPU-hours.", "These runs were for 6 cuts of its faces together."]}}